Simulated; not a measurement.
{"formula": "YRuPd2B", "space_group": "P4/mmm", "property": "Bader charges", "method": {"name": "r²SCAN, with Bader's analysis of the density", "program": "our DFT code", "known_error": "In our tests on over 100 crystals, our DFT code's and VASP's mean charges of an element differed by 0.01 e in the median, and by about 0.3 e at most, in perchlorates, where our DFT code's match a calculation with all the electrons."}, "notes": ["A Bader charge is not an oxidation state: in a salt it's usually smaller, and in an alloy it also counts how the atoms share the space.", "Our own script averages the atoms' charges, and gives any maximum of the density on a bond between two like atoms of a non-metal or metalloid to those atoms.", "Electrons between the atoms, as in an electride, count as an atom's unless the density has a maximum there."], "values": {"mean_charges_e": {"Y": 1.77, "Ru": -0.53, "Pd": -0.58, "B": -0.09}, "mean_basin_volumes_Å3": {"Y": 13.8, "Ru": 18.6, "Pd": 18.1, "B": 6.9}}, "structure": {"cell": {"a": 4.252, "c": 4.178}, "sites": [["Y", "1a", 0, 0, 0], ["Ru", "1c", 0.5, 0.5, 0], ["Pd", "2e", 0, 0.5, 0.5], ["B", "1d", 0.5, 0.5, 0.5]], "relaxed_in": "r²SCAN", "starting_structure": "a calculated one from the Alexandria database"}, "ground_state": {"method": "r²SCAN", "program": "our DFT code", "energy_above_hull_meV_per_atom": 95, "magnetic_order": "none"}, "run_times": {"this_property": ["Our DFT code, r²SCAN single point with Bader charges (5 atoms, 1,134 k-points): 25 s on 4 vCPUs (Intel Xeon)."]}}